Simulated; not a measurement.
{"formula": "Tl2BeF4", "space_group": "Pnma", "property": "Seebeck coefficient against doping and temperature", "of": {"carriers": "electrons"}, "method": {"name": "Boltzmann equation at a constant relaxation time, on HSE06's bands with spin–orbit coupling, as our own script fitted them to its levels and r²SCAN's", "program": "The DFT code and BoltzTraP2 26.3.1", "known_error": "In our only tests with gaps over 1 eV in r²SCAN, on three oxides and TiCoSb, whose gaps reach 2.2 eV, it fell short of all 14 measured coefficients, typically by a third. Our checks add no k-points between the lines that a note describes, so a value can occasionally be off by several times what they show, above all where many bands cross near an edge, as in a supercell."}, "notes": ["Each mass is that of one parabolic band with as many electrons and the same conductivity or Seebeck coefficient.", "The values without an axis are for grains of all orientations side by side.", "While one sign of carrier conducts, the coefficient depends on how the relaxation time changes with energy, and not on its length. The second set of values has scattering in proportion to the density of states, which in doped crystals missed measurements by more, nearly always falling short, and sometimes had the wrong sign.", "The highest power factor is sought among the dopings of 10¹⁷ to 10²¹ per cm³ that give the coefficient the carriers' own sign, and leave the Fermi level within 0.5 eV of the gap.", "Doping only moves the Fermi level in the static crystal's bands, which is crude at 10²¹ per cm³. Phonon drag and polarons are left out, and whether the crystal can be so doped or so heated isn't calculated.", "The remaining notes are on the crystal's structure and ground state.", "Without spin–orbit coupling, the gap in r²SCAN of a halide of Tl or Pb is typically about 10% too narrow.", "With spin–orbit coupling a gap in r²SCAN is usually too narrow, so it needn't be nearer the real one than the gap without."], "values": {"net_doping_per_cm3": [1e+18, 1e+19, 1e+20, 1e+21], "seebeck_coefficient_microvolt_per_K": {"300 K": [-518, -323, -150, -53], "600 K": [-630, -432, -244, -98], "900 K": [-695, -497, -303, -133]}, "seebeck_coefficient_with_scattering_by_density_of_states_microvolt_per_K": {"300 K": [-457, -262, -89, -7], "600 K": [-549, -352, -163, -25], "900 K": [-610, -413, -219, -56]}, "seebeck_coefficient_by_axis_microvolt_per_K": {"a": {"300 K": [-520, -325, -155, -53], "600 K": [-637, -440, -251, -93], "900 K": [-696, -498, -303, -124]}, "b": {"300 K": [-516, -320, -145, -58], "600 K": [-625, -427, -239, -111], "900 K": [-700, -503, -310, -151]}, "c": {"300 K": [-519, -323, -150, -48], "600 K": [-629, -431, -242, -89], "900 K": [-689, -491, -296, -121]}}, "conductivity_over_relaxation_time_1e18_per_ohm_m_s": {"300 K": [0.036, 0.36, 3.5, 25], "600 K": [0.031, 0.31, 3.0, 22], "900 K": [0.025, 0.25, 2.4, 19]}, "conductivity_over_relaxation_time_by_axis_1e18_per_ohm_m_s": {"a": {"300 K": [0.031, 0.31, 2.9, 25], "600 K": [0.027, 0.27, 2.6, 21], "900 K": [0.022, 0.22, 2.2, 17]}, "b": {"300 K": [0.042, 0.42, 4.0, 24], "600 K": [0.034, 0.34, 3.2, 23], "900 K": [0.028, 0.27, 2.7, 22]}, "c": {"300 K": [0.036, 0.36, 3.4, 26], "600 K": [0.031, 0.31, 3.0, 22], "900 K": [0.024, 0.24, 2.4, 18]}}, "fermi_level_above_the_conduction_band_bottom_eV": {"300 K": [-0.09, -0.03, 0.05, 0.22], "600 K": [-0.24, -0.12, 0.01, 0.19], "900 K": [-0.43, -0.25, -0.07, 0.16]}, "conductivity_mass_in_electron_masses": {"300 K": [0.77, 0.78, 0.82, 1.1], "600 K": [0.91, 0.92, 0.96, 1.3], "900 K": [1.1, 1.1, 1.2, 1.5]}, "seebeck_mass_in_electron_masses": {"300 K": [1.2, 1.2, 1.3, 1.8], "600 K": [1.4, 1.4, 1.5, 1.8], "900 K": [1.6, 1.6, 1.6, 1.7]}, "highest_power_factor_over_relaxation_time_1e10_W_per_m_K2_s": {"300 K": 8.3, "600 K": 23, "900 K": 35}, "doping_at_that_power_factor_per_cm3": {"300 K": 2e+20, "600 K": 5e+20, "900 K": 7e+20}, "seebeck_coefficient_at_that_power_factor_microvolt_per_K": {"300 K": -103, "600 K": -137, "900 K": -161}, "gap_of_these_bands_eV": 5.14}, "structure": {"cell": {"a": 7.705, "b": 5.772, "c": 10.292}, "sites": [["Tl", "4c", 0.0154, 0.25, 0.1895], ["Tl", "4c", 0.3345, 0.25, 0.9085], ["Be", "4c", 0.2576, 0.25, 0.5794], ["F", "4c", 0.2009, 0.25, 0.4335], ["F", "4c", 0.4571, 0.25, 0.5927], ["F", "8d", 0.1789, 0.0295, 0.6429]], "relaxed_in": "r²SCAN", "starting_structure": "a measured one from the Crystallography Open Database"}, "ground_state": {"method": "r²SCAN", "program": "dft", "energy_above_hull_meV_per_atom": 0, "magnetic_order": "none"}, "notes_on_the_results": {"notes": ["The bands are r²SCAN's, corrected by a fit to HSE06's own levels at 36 k-points. Near the edges the fit misses a point that is left out of it by about 7 meV, on average.", "The bands have a gap of 5.14 eV, against a gap of 4.48 eV in r²SCAN with spin–orbit coupling.", "Within 0.3 eV of their bottom, the conduction bands have minima at a point near k = (0.5, 0.36, 0) (2 valleys), at a point near k = (0.5, 0.38, 0) (2 valleys, 0.10 eV higher) and at the zone-boundary point k = (0.5, 0.5, 0) (one valley, shared by 2 bands, 0.20 eV higher). Here k is in the reciprocal axes of the conventional cell. Valleys with a barrier of under 15 meV between them count as one. Where two bands cross, the interpolation can make the crossing look like a valley.", "The sums count the calculated bands' states within 1.2 eV of the band edges, with BoltzTraP2's limit on the Fermi function's argument (fd._FD_XMAX) set to 60. For the second set, our script finds the mean squared velocity at each energy in bins of 0.005 meV, on up to eight randomly shifted k-meshes.", "BoltzTraP2 interpolated the bands from 383 k-points that symmetry leaves distinct, and misses further points near the edges by about 2 meV. The crystal's lattice planes lie up to 10.3 Å apart, so each k-point near a band edge was put on a line of 12 across the zone, at right angles to those planes. As a check, the sums were repeated with lines of half as many, and with a Fourier series that is smoother from one line to the next, each time with other random shifts. That changes the given tables of Seebeck coefficients and conductivities by 2% or less, with a coefficient's size taken as at least 86 μV/K and at most 500."]}, "run_times": {"this_property": ["r²SCAN+SOC single point with band energies, 6 runs (28 atoms, 24 k-points): from 30 s (bands at 6 k-points) to 82 s (bands at 56 k-points) on 16 vCPUs (Intel Xeon), summing to 5.3 min.", "Gaussian-process model of a hybrid's correction to the bands, 3 runs: 1 to 2 s each on 4 vCPUs (AMD EPYC), summing to 5 s.", "HSE06+SOC single point with band energies, 5 runs (28 atoms, 12 k-points, bands at 6 k-points, light settings): 98 s to 3.8 min each on 32 vCPUs (Intel Xeon), summing to 14 min.", "r²SCAN+SOC single point with band energies, 4 runs (28 atoms, 24 k-points): from 2.0 min (bands at 60 k-points) to 3.4 min (bands at 61 k-points) on 16 vCPUs (Intel Xeon), summing to 12 min.", "BoltzTraP2, band interpolation and Boltzmann transport, 3 runs (28 atoms, 16 bands): from 18 s (252 irreducible k-points) to 19 s (383 irreducible k-points) on 4 vCPUs (AMD EPYC), summing to 56 s.", "BoltzTraP2, band interpolation and search for valleys (28 atoms, 16 bands, 146 irreducible k-points): 3 s on 4 vCPUs (AMD EPYC).", "Together these used 12 vCPU-hours."]}}